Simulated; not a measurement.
{"material": "amorphous Si₀.₆Pr₀.₄O₁.₈ on SiGe₃", "family": "amorphous insulators on silicon, germanium and other cubic channels", "design": {"channel": "SiGe3", "host": "Si", "guest": "Pr", "share": 0.4, "nitrogen": 0}, "what": "one periodic stack of amorphous Si₀.₆Pr₀.₄O₁.₈ and SiGe₃(001), with two interfaces", "formula": "Pr18Ge64O97Si51", "method": "A stack is periodic, with two abrupt interfaces on SiGe₃(001), and has no native oxide, interlayer, hydrogen or fixed charge. The insulator has just enough extra anions to take the electrons of the faces' cut bonds. The channel is an unstrained, ordered cell of eight atoms, and not a random alloy. The insulator was melted and quenched between the faces by the learned potential PET-MAD, with every mass set to 25 u, under restraints that keep the channel whole, its back bonds free of anions, the anions apart and the film unpolarised. Then r²SCAN relaxed it for up to about eight steps at one k-point, with the channel's inner planes held, and lined up the two sides by the potentials at their atoms. The insulator's edges are medians over 6 cells of the glass alone, which PET-MAD quenched and r²SCAN relaxed. They are from PBE0 with 1/ε∞ of exact exchange, in one snapshot of PET-MAD's zero-point and 300 K vibrations. The channel's edges are HSE06's at r²SCAN's lattice, with the valence edge raised as spin–orbit coupling raises r²SCAN's. The code is our DFT code, but for the channel's lattice and spin–orbit shift and the glass's ε∞, which are VASP's.", "check_against_measurements": {"summary": "This method failed its check, against internal photoemission from one group on 12 channels and photoemission from seven groups on silicon. Between channels, a change in the insulator's conduction edge over the channel's valence edge was 0.68 eV off (root mean square), where 0.5 was allowed and predicting no change gives 0.70. A change of insulator was 0.69 eV off for electrons, against 0.64, and 0.87 for holes, against 0.92. Without silica, both were about twice as far off as predicting no change. Against internal photoemission, the conduction edges of insulators other than silica lay 0.5 eV too low on silicon, on average, and 0.5 eV too high on germanium. Barriers for holes were 0.7 eV too high on average, and Al₂O₃'s and HfO₂'s on silicon 0.9 to 2.3 eV too high. Nine of the alloy channels weren't compared, SiGe among them. The channel's gap, which the barrier for electrons subtracts, is unchecked, as are the density, the permittivity and the bonds.", "properties": {}}, "known_limit": "Where our DFT code holds a lanthanide's 4f shell in the core, it uses pslibrary's PAW files with an added f projector. That projector was set by agreement with VASP, so a repeat in VASP isn't wholly independent.", "caveats": ["The potential feels no long-range field, and it sets where the ions near the interface end up, and so the interface's dipole. Melting eight pairs again in r²SCAN moved their mean barriers by up to 0.7 eV, and the standard errors leave that out.", "A stack has a gap if r²SCAN gives it over 0.3 eV at its one k-point. The others are averaged in, and the mean is unsound if they are the majority.", "The learned potential treated Pr as La. DFT has Pr with its 4f shell in the core, so the edges leave out any 4f levels.", "By our own rule, a cell is partly crystallised if its cations' strongest Bragg peak is over half a perfect crystal's. Glassy ones have 0.15 to 0.4 of it, and some lie between.", "The hybrid's gaps of these glasses can miss those of real films by about 2 eV either way. Silica's is 9.9 eV against a measured 8.9 (Afanas'ev and Stesmans, 2000)."], "this_stack": {"electron_barrier_ev": 3.098, "hole_barrier_ev": 3.277, "r2scan_gap_at_one_k_point_ev": 1.141}, "mean_of_all_stacks": {"electron_barrier_ev": 3.258, "hole_barrier_ev": 3.117, "percent_with_a_gap": 90.0}, "partly_crystallised": false, "strongest_bragg_peak_of_the_cations": 0.16, "mean_atom_of_the_channel_faces": {"bonds_to_insulator_anions": 2.0, "bonds_to_insulator_cations": 0.062, "bonds_along_the_face": 0.0, "share_with_under_four_bonds": 0.0}, "largest_force_left_ev_angstrom": 0.328, "quench_ps": 13.8, "structure_from_learned_potential": {"lattice_angstrom": [[11.229, 0.0, 0.0], [0.0, 11.229, 0.0], [0.0, 0.0, 33.31]], "sites_fractional": [["Ge", 0.017, 0.0443, 0.4207], ["Ge", 0.307, 0.2792, 0.4237], ["Ge", 0.0212, 0.5194, 0.4198], ["Ge", 0.2314, 0.7426, 0.4228], ["Ge", 0.5269, 0.0106, 0.4241], ["Ge", 0.7277, 0.2335, 0.4152], ["Ge", 0.5058, 0.4995, 0.4125], ["Ge", 0.7164, 0.7112, 0.4203], ["Ge", 0.3881, 0.1229, 0.3804], ["Ge", 0.3699, 0.6329, 0.3785], ["Ge", 0.8731, 0.1279, 0.375], ["Ge", 0.8753, 0.6233, 0.3782], ["Si", 0.1397, 0.3722, 0.3834], ["Si", 0.1315, 0.8913, 0.3818], ["Si", 0.6284, 0.3754, 0.3729], ["Si", 0.6252, 0.8697, 0.38], ["Si", 0.2548, 0.0042, 0.3389], ["Si", 0.2489, 0.4992, 0.3387], ["Si", 0.7487, 0.9935, 0.3378], ["Si", 0.7541, 0.5007, 0.3359], ["Ge", 0.0079, 0.2571, 0.3384], ["Ge", 0.0035, 0.7608, 0.3394], ["Ge", 0.5012, 0.2495, 0.3354], ["Ge", 0.5003, 0.7533, 0.3372], ["Ge", 0.1264, 0.1236, 0.295], ["Ge", 0.3736, 0.3764, 0.295], ["Ge", 0.1264, 0.6236, 0.295], ["Ge", 0.3736, 0.8764, 0.295], ["Ge", 0.6264, 0.1236, 0.295], ["Ge", 0.8736, 0.3764, 0.295], ["Ge", 0.6264, 0.6236, 0.295], ["Ge", 0.8736, 0.8764, 0.295], ["Ge", 0.0014, 0.9986, 0.2519], ["Ge", 0.2486, 0.2514, 0.2519], ["Ge", 0.0014, 0.4986, 0.2519], ["Ge", 0.2486, 0.7514, 0.2519], ["Ge", 0.5014, 0.9986, 0.2519], ["Ge", 0.7486, 0.2514, 0.2519], ["Ge", 0.5014, 0.4986, 0.2519], ["Ge", 0.7486, 0.7514, 0.2519], ["Ge", 0.3736, 0.1236, 0.2098], ["Ge", 0.3736, 0.6236, 0.2098], ["Ge", 0.8736, 0.1236, 0.2098], ["Ge", 0.8736, 0.6236, 0.2098], ["Si", 0.1264, 0.3764, 0.2098], ["Si", 0.1264, 0.8764, 0.2098], ["Si", 0.6264, 0.3764, 0.2098], ["Si", 0.6264, 0.8764, 0.2098], ["Si", 0.2486, 0.9986, 0.1686], ["Si", 0.2486, 0.4986, 0.1686], ["Si", 0.7486, 0.9986, 0.1686], ["Si", 0.7486, 0.4986, 0.1686], ["Ge", 0.0014, 0.2514, 0.1685], ["Ge", 0.0014, 0.7514, 0.1685], ["Ge", 0.5014, 0.2514, 0.1685], ["Ge", 0.5014, 0.7514, 0.1685], ["Ge", 0.1264, 0.1236, 0.1264], ["Ge", 0.3736, 0.3764, 0.1264], ["Ge", 0.1264, 0.6236, 0.1264], ["Ge", 0.3736, 0.8764, 0.1264], ["Ge", 0.6264, 0.1236, 0.1264], ["Ge", 0.8736, 0.3764, 0.1264], ["Ge", 0.6264, 0.6236, 0.1264], ["Ge", 0.8736, 0.8764, 0.1264], ["Ge", 0.9971, 0.0004, 0.0815], ["Ge", 0.2485, 0.2492, 0.0843], ["Ge", 0.0112, 0.4956, 0.0807], ["Ge", 0.252, 0.7433, 0.0826], ["Ge", 0.5103, 0.9899, 0.0869], ["Ge", 0.7539, 0.2473, 0.0836], ["Ge", 0.5049, 0.5015, 0.0824], ["Ge", 0.7568, 0.7471, 0.0785], ["Ge", 0.3836, 0.118, 0.0505], ["Ge", 0.3712, 0.6103, 0.0374], ["Ge", 0.8598, 0.1154, 0.0366], ["Ge", 0.8908, 0.6139, 0.0338], ["Si", 0.142, 0.3717, 0.0374], ["Si", 0.1342, 0.8794, 0.0433], ["Si", 0.6437, 0.3834, 0.0433], ["Si", 0.6202, 0.8763, 0.0392], ["Si", 0.2832, 0.9856, 0.0088], ["Si", 0.3002, 0.4441, 0.993], ["Si", 0.6869, 0.0299, 0.9951], ["Si", 0.7795, 0.4661, 0.9946], ["Ge", 0.9873, 0.2632, 0.0002], ["Ge", 0.0405, 0.7494, 0.9948], ["Ge", 0.5078, 0.2497, 0.0126], ["Ge", 0.4728, 0.7683, 0.998], ["O", 0.7341, 0.2087, 0.8822], ["O", 0.2244, 0.0862, 0.9801], ["O", 0.6341, 0.4046, 0.7545], ["O", 0.2412, 0.1798, 0.9073], ["Pr", 0.6713, 0.3015, 0.6844], ["O", 0.2014, 0.3906, 0.5716], ["O", 0.5918, 0.619, 0.8109], ["Pr", 0.7307, 0.7631, 0.5637], ["O", 0.2985, 0.2837, 0.8273], ["O", 0.6418, 0.7412, 0.8774], ["O", 0.9674, 0.8249, 0.8101], ["O", 0.1837, 0.4339, 0.7847], ["Pr", 0.3756, 0.8704, 0.5193], ["O", 0.6247, 0.79, 0.7287], ["O", 0.7038, 0.1055, 0.5546], ["Pr", 0.6582, 0.8793, 0.6629], ["Pr", 0.0894, 0.1465, 0.6861], ["Si", 0.974, 0.6092, 0.5057], ["O", 0.3014, 0.2633, 0.7471], ["O", 0.6977, 0.8194, 0.8024], ["O", 0.1386, 0.6172, 0.4322], ["Si", 0.7661, 0.0785, 0.5976], ["Si", 0.9967, 0.9, 0.8497], ["O", 0.099, 0.9562, 0.646], ["O", 0.8595, 0.6045, 0.8111], ["O", 0.09, 0.5638, 0.5303], ["Si", 0.1394, 0.5406, 0.8162], ["O", 0.911, 0.1123, 0.5885], ["Si", 0.1579, 0.5754, 0.6755], ["Si", 0.9497, 0.6982, 0.7888], ["O", 0.55, 0.4656, 0.6502], ["Pr", 0.0279, 0.8287, 0.7027], ["O", 0.4498, 0.0553, 0.8482], ["Si", 0.6134, 0.2901, 0.7835], ["O", 0.9733, 0.3203, 0.6587], ["O", 0.4175, 0.3882, 0.4393], ["O", 0.7822, 0.289, 0.4607], ["Si", 0.6489, 0.8899, 0.763], ["O", 0.7367, 0.2352, 0.8012], ["O", 0.272, 0.7945, 0.4692], ["O", 0.6414, 0.1156, 0.4367], ["Pr", 0.0396, 0.9331, 0.582], ["Si", 0.9552, 0.671, 0.6283], ["Si", 0.8914, 0.8445, 0.4832], ["Pr", 0.3576, 0.3524, 0.6269], ["Si", 0.5214, 0.5987, 0.6348], ["Pr", 0.4237, 0.4957, 0.8087], ["O", 0.8156, 0.4096, 0.8487], ["O", 0.8607, 0.9034, 0.5258], ["O", 0.0818, 0.8173, 0.8791], ["O", 0.5418, 0.2007, 0.7519], ["Pr", 0.3564, 0.6193, 0.907], ["O", 0.7103, 0.1443, 0.6362], ["Si", 0.8939, 0.53, 0.8536], ["Si", 0.1571, 0.1218, 0.939], ["O", 0.8632, 0.3291, 0.5396], ["Pr", 0.0058, 0.3101, 0.5857], ["O", 0.0341, 0.4941, 0.8456], ["O", 0.0466, 0.1771, 0.452], ["O", 0.8787, 0.7447, 0.6606], ["O", 0.557, 0.478, 0.5363], ["O", 0.5323, 0.3206, 0.8211], ["O", 0.8076, 0.4671, 0.6947], ["O", 0.432, 0.4662, 0.879], ["O", 0.3198, 0.953, 0.7891], ["Si", 0.1403, 0.2241, 0.4887], ["Si", 0.074, 0.8502, 0.9263], ["O", 0.7347, 0.9822, 0.739], ["O", 0.922, 0.0697, 0.777], ["O", 0.2575, 0.5051, 0.9528], ["O", 0.9462, 0.5159, 0.4679], ["O", 0.8744, 0.3629, 0.98], ["Si", 0.2217, 0.2929, 0.7883], ["O", 0.6317, 0.6843, 0.621], ["Si", 0.4558, 0.5738, 0.547], ["O", 0.8819, 0.9365, 0.8754], ["O", 0.9309, 0.9587, 0.456], ["O", 0.512, 0.7171, 0.9505], ["Si", 0.3091, 0.9515, 0.741], ["O", 0.2371, 0.4741, 0.6566], ["Pr", 0.8595, 0.0901, 0.9168], ["O", 0.7698, 0.9313, 0.6044], ["O", 0.0975, 0.6757, 0.6444], ["O", 0.952, 0.8235, 0.9532], ["Si", 0.0089, 0.1279, 0.81], ["Si", 0.798, 0.2677, 0.8443], ["Pr", 0.3177, 0.979, 0.6363], ["O", 0.0827, 0.1662, 0.5284], ["O", 0.0813, 0.6392, 0.7858], ["O", 0.2461, 0.9285, 0.5721], ["O", 0.6233, 0.5878, 0.4402], ["O", 0.771, 0.7799, 0.4655], ["O", 0.8927, 0.7188, 0.7454], ["Si", 0.9325, 0.4533, 0.6726], ["Si", 0.6022, 0.7476, 0.8324], ["O", 0.0367, 0.2019, 0.9516], ["Si", 0.3774, 0.6896, 0.7117], ["O", 0.0683, 0.0192, 0.8347], ["O", 0.2705, 0.194, 0.4683], ["O", 0.436, 0.6076, 0.7444], ["O", 0.3807, 0.0605, 0.7174], ["Pr", 0.7331, 0.4461, 0.5039], ["O", 0.9959, 0.7447, 0.4881], ["O", 0.1745, 0.9705, 0.7258], ["O", 0.2319, 0.6627, 0.7052], ["O", 0.8462, 0.608, 0.5286], ["O", 0.9328, 0.206, 0.8423], ["O", 0.5008, 0.7082, 0.5361], ["O", 0.3262, 0.537, 0.5254], ["O", 0.1048, 0.207, 0.7844], ["O", 0.4813, 0.9588, 0.4701], ["O", 0.8128, 0.2037, 0.721], ["O", 0.3715, 0.893, 0.9862], ["Pr", 0.7452, 0.7232, 0.9317], ["O", 0.4439, 0.6776, 0.6676], ["O", 0.8721, 0.6102, 0.8914], ["O", 0.7126, 0.5364, 0.9608], ["O", 0.0888, 0.9955, 0.9263], ["O", 0.4035, 0.3421, 0.9834], ["O", 0.9454, 0.7382, 0.586], ["O", 0.5043, 0.9314, 0.6293], ["O", 0.1558, 0.3708, 0.4947], ["Pr", 0.704, 0.5997, 0.75], ["O", 0.368, 0.8352, 0.7187], ["Si", 0.1998, 0.4657, 0.5304], ["O", 0.5997, 0.1435, 0.9829], ["O", 0.9306, 0.0129, 0.7014], ["Pr", 0.8478, 0.1381, 0.5105], ["Pr", 0.424, 0.2398, 0.8788], ["Si", 0.8465, 0.0743, 0.7356], ["O", 0.5396, 0.9696, 0.7782], ["O", 0.2532, 0.591, 0.8393], ["O", 0.7334, 0.9684, 0.9546], ["O", 0.4292, 0.5707, 0.5961], ["O", 0.451, 0.2564, 0.6835], ["O", 0.0406, 0.5193, 0.6975], ["Si", 0.4445, 0.954, 0.8156], ["O", 0.1592, 0.7629, 0.9531], ["Si", 0.4183, 0.1987, 0.7262], ["O", 0.4715, 0.8165, 0.8309], ["O", 0.2324, 0.1795, 0.6386], ["O", 0.9286, 0.5255, 0.6277]]}, "structure_after_r2scan": {"lattice_angstrom": [[11.229, 0.0, 0.0], [0.0, 11.229, 0.0], [0.0, 0.0, 33.31]], "sites_fractional": [["Ge", 0.0074, 0.04, 0.4186], ["Ge", 0.3025, 0.2791, 0.4245], ["Ge", 0.0165, 0.5197, 0.4197], ["Ge", 0.222, 0.7423, 0.4239], ["Ge", 0.5246, 0.0088, 0.4252], ["Ge", 0.7235, 0.2318, 0.4148], ["Ge", 0.4998, 0.4976, 0.4129], ["Ge", 0.7098, 0.7083, 0.4199], ["Ge", 0.3857, 0.1226, 0.3818], ["Ge", 0.3644, 0.6336, 0.38], ["Ge", 0.8673, 0.128, 0.3737], ["Ge", 0.8714, 0.6226, 0.3784], ["Si", 0.1363, 0.3729, 0.3842], ["Si", 0.128, 0.8896, 0.3817], ["Si", 0.6241, 0.375, 0.3735], ["Si", 0.6194, 0.8672, 0.3804], ["Si", 0.2535, 0.0034, 0.3388], ["Si", 0.247, 0.4988, 0.3388], ["Si", 0.7452, 0.9908, 0.3372], ["Si", 0.7515, 0.4988, 0.3358], ["Ge", 0.0072, 0.2562, 0.338], ["Ge", 0.0008, 0.7597, 0.339], ["Ge", 0.4989, 0.2477, 0.3355], ["Ge", 0.4968, 0.7504, 0.337], ["Ge", 0.1264, 0.1236, 0.295], ["Ge", 0.3736, 0.3764, 0.295], ["Ge", 0.1264, 0.6236, 0.295], ["Ge", 0.3736, 0.8764, 0.295], ["Ge", 0.6264, 0.1236, 0.295], ["Ge", 0.8736, 0.3764, 0.295], ["Ge", 0.6264, 0.6236, 0.295], ["Ge", 0.8736, 0.8764, 0.295], ["Ge", 0.0014, 0.9986, 0.2519], ["Ge", 0.2486, 0.2514, 0.2519], ["Ge", 0.0014, 0.4986, 0.2519], ["Ge", 0.2486, 0.7514, 0.2519], ["Ge", 0.5014, 0.9986, 0.2519], ["Ge", 0.7486, 0.2514, 0.2519], ["Ge", 0.5014, 0.4986, 0.2519], ["Ge", 0.7486, 0.7514, 0.2519], ["Ge", 0.3736, 0.1236, 0.2098], ["Ge", 0.3736, 0.6236, 0.2098], ["Ge", 0.8736, 0.1236, 0.2098], ["Ge", 0.8736, 0.6236, 0.2098], ["Si", 0.1264, 0.3764, 0.2098], ["Si", 0.1264, 0.8764, 0.2098], ["Si", 0.6264, 0.3764, 0.2098], ["Si", 0.6264, 0.8764, 0.2098], ["Si", 0.2486, 0.9986, 0.1686], ["Si", 0.2486, 0.4986, 0.1686], ["Si", 0.7486, 0.9986, 0.1686], ["Si", 0.7486, 0.4986, 0.1686], ["Ge", 0.0014, 0.2514, 0.1685], ["Ge", 0.0014, 0.7514, 0.1685], ["Ge", 0.5014, 0.2514, 0.1685], ["Ge", 0.5014, 0.7514, 0.1685], ["Ge", 0.1264, 0.1236, 0.1264], ["Ge", 0.3736, 0.3764, 0.1264], ["Ge", 0.1264, 0.6236, 0.1264], ["Ge", 0.3736, 0.8764, 0.1264], ["Ge", 0.6264, 0.1236, 0.1264], ["Ge", 0.8736, 0.3764, 0.1264], ["Ge", 0.6264, 0.6236, 0.1264], ["Ge", 0.8736, 0.8764, 0.1264], ["Ge", 0.994, 0.0027, 0.0822], ["Ge", 0.2446, 0.2519, 0.0839], ["Ge", 0.0118, 0.4956, 0.0812], ["Ge", 0.2497, 0.7434, 0.0831], ["Ge", 0.5058, 0.9932, 0.0863], ["Ge", 0.7508, 0.2509, 0.0837], ["Ge", 0.5036, 0.5036, 0.0832], ["Ge", 0.7546, 0.7509, 0.0793], ["Ge", 0.3757, 0.1192, 0.049], ["Ge", 0.3713, 0.6142, 0.0382], ["Ge", 0.8567, 0.1183, 0.0371], ["Ge", 0.8879, 0.6168, 0.037], ["Si", 0.138, 0.3739, 0.0352], ["Si", 0.1285, 0.8789, 0.0448], ["Si", 0.6404, 0.3886, 0.0434], ["Si", 0.618, 0.8778, 0.0391], ["Si", 0.2718, 0.9835, 0.0084], ["Si", 0.3006, 0.4551, 0.9934], ["Si", 0.6874, 0.0334, 0.9968], ["Si", 0.7771, 0.4805, 0.9961], ["Ge", 0.9754, 0.267, 0.0], ["Ge", 0.0243, 0.7555, 0.9962], ["Ge", 0.5041, 0.2538, 0.0142], ["Ge", 0.4697, 0.7711, 0.9981], ["O", 0.6972, 0.198, 0.8776], ["O", 0.1976, 0.0733, 0.9799], ["O", 0.5967, 0.3966, 0.7483], ["O", 0.218, 0.1735, 0.9087], ["Pr", 0.6346, 0.2933, 0.6805], ["O", 0.1918, 0.3889, 0.5651], ["O", 0.5494, 0.614, 0.8034], ["Pr", 0.7053, 0.7588, 0.5605], ["O", 0.2464, 0.2889, 0.8254], ["O", 0.5758, 0.7237, 0.8732], ["O", 0.9149, 0.8027, 0.812], ["O", 0.1358, 0.4233, 0.777], ["Pr", 0.3602, 0.8779, 0.5194], ["O", 0.5873, 0.7918, 0.7224], ["O", 0.6918, 0.1205, 0.554], ["Pr", 0.6328, 0.893, 0.6584], ["Pr", 0.0228, 0.1325, 0.6757], ["Si", 0.9579, 0.6117, 0.504], ["O", 0.2727, 0.258, 0.746], ["O", 0.6462, 0.8215, 0.7991], ["O", 0.131, 0.6169, 0.4353], ["Si", 0.7477, 0.0771, 0.5961], ["Si", 0.9513, 0.8809, 0.8498], ["O", 0.064, 0.9476, 0.6423], ["O", 0.8144, 0.586, 0.8009], ["O", 0.0742, 0.5645, 0.5283], ["Si", 0.0985, 0.5321, 0.8091], ["O", 0.8961, 0.1082, 0.5923], ["Si", 0.113, 0.5661, 0.6725], ["Si", 0.9052, 0.6883, 0.7833], ["O", 0.5139, 0.465, 0.6475], ["Pr", 0.9922, 0.8199, 0.6986], ["O", 0.3981, 0.0446, 0.8423], ["Si", 0.5727, 0.2804, 0.7759], ["O", 0.9287, 0.3181, 0.652], ["O", 0.414, 0.3862, 0.4405], ["O", 0.7774, 0.2872, 0.4604], ["Si", 0.6006, 0.8889, 0.7581], ["O", 0.6922, 0.2246, 0.7962], ["O", 0.2561, 0.8007, 0.4701], ["O", 0.6422, 0.1116, 0.4371], ["Pr", 0.0129, 0.9285, 0.5771], ["Si", 0.9187, 0.6715, 0.6248], ["Si", 0.8763, 0.8487, 0.4822], ["Pr", 0.3221, 0.3582, 0.6233], ["Si", 0.4878, 0.5984, 0.6305], ["Pr", 0.3826, 0.4883, 0.8006], ["O", 0.7739, 0.3978, 0.844], ["O", 0.8427, 0.9098, 0.5243], ["O", 0.0445, 0.8073, 0.8792], ["O", 0.5102, 0.1903, 0.7421], ["Pr", 0.3636, 0.6226, 0.9007], ["O", 0.6856, 0.1244, 0.6371], ["Si", 0.8501, 0.52, 0.8447], ["Si", 0.1308, 0.1137, 0.9389], ["O", 0.8542, 0.3281, 0.5394], ["Pr", 0.0037, 0.3049, 0.5843], ["O", 0.9917, 0.4874, 0.8387], ["O", 0.0422, 0.174, 0.4478], ["O", 0.838, 0.7448, 0.6558], ["O", 0.5464, 0.4893, 0.5317], ["O", 0.4808, 0.3063, 0.8108], ["O", 0.7618, 0.4613, 0.6881], ["O", 0.4108, 0.4596, 0.8719], ["O", 0.2653, 0.9433, 0.7834], ["Si", 0.127, 0.2258, 0.4855], ["Si", 0.045, 0.8453, 0.9259], ["O", 0.6815, 0.9917, 0.7372], ["O", 0.8834, 0.0537, 0.7719], ["O", 0.2712, 0.5221, 0.9529], ["O", 0.9309, 0.5195, 0.4661], ["O", 0.8662, 0.3724, 0.9815], ["Si", 0.1797, 0.2849, 0.7841], ["O", 0.5971, 0.6868, 0.6183], ["Si", 0.4375, 0.5762, 0.542], ["O", 0.8396, 0.9127, 0.8785], ["O", 0.9206, 0.9619, 0.4556], ["O", 0.5071, 0.721, 0.9504], ["Si", 0.2574, 0.9474, 0.735], ["O", 0.1817, 0.4653, 0.6494], ["Pr", 0.8375, 0.0914, 0.9107], ["O", 0.7416, 0.9289, 0.5985], ["O", 0.0576, 0.6745, 0.6436], ["O", 0.927, 0.8146, 0.9549], ["Si", 0.9684, 0.1113, 0.8054], ["Si", 0.7565, 0.2565, 0.8385], ["Pr", 0.2806, 0.9922, 0.6323], ["O", 0.0641, 0.1693, 0.5248], ["O", 0.0389, 0.6344, 0.7799], ["O", 0.2194, 0.9344, 0.5685], ["O", 0.6194, 0.5843, 0.4406], ["O", 0.7565, 0.7833, 0.4651], ["O", 0.8491, 0.7228, 0.741], ["Si", 0.8883, 0.4504, 0.6664], ["Si", 0.552, 0.7405, 0.8264], ["O", 0.0112, 0.1953, 0.9515], ["Si", 0.3358, 0.6838, 0.7058], ["O", 0.016, 0.0033, 0.8337], ["O", 0.2629, 0.1964, 0.4696], ["O", 0.4051, 0.6064, 0.7379], ["O", 0.3341, 0.0547, 0.7124], ["Pr", 0.7258, 0.443, 0.5033], ["O", 0.9803, 0.749, 0.4882], ["O", 0.1234, 0.9747, 0.7209], ["O", 0.1928, 0.6425, 0.7035], ["O", 0.8286, 0.609, 0.526], ["O", 0.8912, 0.1937, 0.8366], ["O", 0.4792, 0.7141, 0.5346], ["O", 0.3111, 0.5383, 0.5187], ["O", 0.0694, 0.1897, 0.7821], ["O", 0.4774, 0.963, 0.4716], ["O", 0.7906, 0.1977, 0.7157], ["O", 0.3639, 0.8923, 0.9873], ["Pr", 0.7191, 0.7313, 0.9215], ["O", 0.3976, 0.672, 0.6612], ["O", 0.8253, 0.6082, 0.8806], ["O", 0.7197, 0.5625, 0.9631], ["O", 0.0579, 0.9915, 0.9245], ["O", 0.399, 0.3477, 0.986], ["O", 0.9193, 0.7385, 0.5824], ["O", 0.4684, 0.9407, 0.6264], ["O", 0.1374, 0.3739, 0.4894], ["Pr", 0.6581, 0.5978, 0.7416], ["O", 0.3123, 0.8288, 0.7126], ["Si", 0.1848, 0.4677, 0.5248], ["O", 0.5985, 0.1464, 0.9866], ["O", 0.8742, 0.9896, 0.6962], ["Pr", 0.8384, 0.1415, 0.5088], ["Pr", 0.3835, 0.2351, 0.8706], ["Si", 0.8046, 0.0648, 0.731], ["O", 0.4836, 0.9602, 0.7717], ["O", 0.2162, 0.5777, 0.8312], ["O", 0.7279, 0.9772, 0.9546], ["O", 0.4027, 0.5641, 0.5905], ["O", 0.408, 0.2479, 0.6771], ["O", 0.9932, 0.5132, 0.6939], ["Si", 0.3907, 0.944, 0.8094], ["O", 0.1374, 0.7686, 0.9538], ["Si", 0.3786, 0.1909, 0.7203], ["O", 0.4192, 0.8068, 0.8252], ["O", 0.1759, 0.1881, 0.6302], ["O", 0.89, 0.5271, 0.6229]]}, "definitions": "The barrier for holes is the channel's valence edge less the insulator's, and that for electrons is the insulator's conduction edge less the channel's. By our own rule, the glass's valence edge passes over one filled level for every 20 anions, which in oxides usually puts it 0.2 to 0.7 eV under the highest, and with nitrogen can put it further. Its conduction edge passes over up to as many empty levels that are spread over fewer than ten atoms.", "run_times": ["r²SCAN and HSE06 on the channel's crystal in our DFT code (8 atoms): 227 s on 16 vCPUs (AMD EPYC).", "melt, quench and vibrations of the glass with PET-MAD, 6 runs (112 atoms): 1,250 to 3,687 s each on 4 vCPUs (AMD EPYC, Intel Xeon).", "r²SCAN relaxation of the glass in our DFT code, 6 runs (112 atoms): 266 to 708 s each on 16 vCPUs (Intel Xeon).", "levels of the glass in our DFT code, once with HSE06 and twice with dielectric-dependent PBE0, 6 runs (112 atoms): 241 to 460 s each on 16 vCPUs (AMD EPYC, Intel Xeon).", "melt and quench of the insulator on the channel with PET-MAD, 10 runs (230 atoms): 433 to 1,594 s each on 16 vCPUs (AMD EPYC, Intel Xeon).", "r²SCAN relaxation of the stack in our DFT code, 10 runs (230 atoms): 248 to 857 s each on 16 vCPUs (AMD EPYC, Intel Xeon)."]}